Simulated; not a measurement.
{"material": "amorphous SiO₂/largely crystalline HfO₂ with an oxide layer of 75% Al and 25% Ce", "family": "dipole layers between amorphous silica and largely crystalline hafnia", "design": {"dopant": "Al", "codopant": "Ce", "share": 25}, "added_cations_1e14_per_cm2": {"Al": 5.44, "Ce": 1.81}, "method": "Learned potentials made this structure. NEP89 quenched the two films, and PET-MAD relaxed them, and then, with every mass set to 25 u, melted the middle of the stack at 5000 K, held it at 3200 K for 4.5 ps, cooled it to 1400 K in 9 ps and then to 100 K, and relaxed it. r²SCAN at 500 eV (PAW, Γ point, dipole correction) then relaxed it for up to 12 steps, towards 0.12 eV/Å. Atoms tagged 0 stayed where the potentials put them, and those tagged 2 moved as one body. The undoped stacks' and crystalline oxides' values were calculated beforehand in the DFT code, with the same PAW files. A threshold shift is the vacuum step of a blank, which is the same stack with a layer of HfO₂, less this stack's.", "check_against_measurements": "This method missed its check: for six elements, differences between mean shifts were 0.32 V off, where 0.25 was allowed and predicting no change gives 0.44. That supports a large change's direction, and not its size. The other quantities are unchecked. Measured with Al alone, in other stacks: +40 mV for each 10¹⁴/cm² (Suarez-Segovia et al., IEEE Electron Device Letters), and +0.12 V for 0.56 nm of its oxide (Zheng et al., IEEE Transactions on Electron Devices, 2022). No measured shift was compared for Ce.", "limits": "There is no silicon channel, gate metal or fixed charge, and the layer was put at the interface by hand. The potentials have no explicit long-range electrostatics. PET-MAD's energies favour large dipoles more than r²SCAN's do, so it probably exaggerates differences between layers. The slab's free faces can set its gap. The melt's height is fixed by an assumed volume for each oxide, which the added thickness mostly repeats.", "note": "This is one small glass. Its step scatters from glass to glass by 0.6 to 1.2 V, depending on the layer, so only the mean of many is a prediction. A state's shares are as the DFT code divides it among the atoms, and another division would give other shares.", "zero_of_the_shifts": "The blank only adds HfO₂ to HfO₂, which should shift nothing, yet its vacuum step lies 0.26 ± 0.05 V from that of the stack with no layer, for an unknown cause. So the zero of these shifts is unsure by about that much, and those from the blank were mostly more negative than the measured ones. This layer's mean shift is negative from the blank and positive from the stack with no layer, so the calculation doesn't show which way it moves a threshold.", "threshold_shift_of_all_cells_V": {"mean": -0.021, "standard_error": 0.073, "cells": 122, "mean_from_the_stack_with_no_layer": 0.248}, "r2SCAN": {"vacuum_step_hafnia_less_silica_eV": -1.068, "slab_gap_eV": 1.302, "highest_filled_state_shares": {"O": 0.93, "Si": 0.0, "Hf": 0.03, "Al": 0.01, "Ce": 0.02}, "lowest_empty_state_shares": {"O": 0.03, "Si": 0.0, "Hf": 0.0, "Al": 0.0, "Ce": 0.97}, "threshold_shift_V": 0.294, "largest_force_left_eV_per_angstrom": 0.089, "dopants": {"Al": {"effective_coordination_number": 4.03, "oxygen_bond_angstrom": 1.799, "share_of_its_oxygens_on_Si": 0.36, "share_of_its_oxygens_on_Hf": 0.64}, "Ce": {"effective_coordination_number": 4.03, "oxygen_bond_angstrom": 2.182, "share_of_its_oxygens_on_Si": 0.56, "share_of_its_oxygens_on_Hf": 0.67}}, "Si_O_Si_bridges": 41, "oxygens_on_one_Si": 14, "O_O_bonds": 0}, "structure_from_the_learned_potentials": {"cell_angstrom": [10.5, 10.5, 29.0], "elements": "O O O O O O Si O O O O Si O Si O O O O O O Si Si O O O Si O O Si Si O O Si O O O Si Si O O O Si O Si O Si O O O O O Si Si Si O O Si Si O Si O Si O Si O O O Si O O O Si O O O Hf O O O Hf Hf Hf O O O Hf Hf O O O O O O O O O O O Hf O O Hf O Hf O Hf O O Hf Hf O O Hf O O Hf Hf Hf O O O O O Hf Hf Hf O O O O O O Hf O O O Hf Hf O O Hf Hf O O O O O Al Al Ce O O Al Ce Al O O O O O Al Al O O O", "tags": "100011010110110101000100011010111101001101001011100110001101101100100010121122221211212212122221111112212112212121122112222121111212211211122212111111111111111111111", "positions_angstrom": [[0.107, 0.344, 13.197], [0.661, 9.747, 8.328], [6.392, 0.08, 6.063], [7.056, 6.276, 7.953], [8.442, 2.046, 12.391], [6.468, 4.646, 9.82], [3.548, 4.322, 8.575], [2.035, 7.686, 15.368], [1.014, 5.761, 5.705], [2.417, 8.656, 10.516], [10.174, 9.226, 15.14], [2.032, 4.522, 6.004], [1.196, 8.516, 12.907], [6.843, 9.357, 10.113], [0.21, 8.219, 6.21], [8.616, 2.301, 9.668], [8.786, 9.761, 7.053], [3.512, 5.363, 9.797], [6.623, 9.384, 8.478], [3.448, 2.837, 9.222], [7.683, 5.137, 8.884], [7.423, 6.956, 13.768], [4.848, 4.446, 7.606], [6.923, 8.059, 6.128], [3.56, 4.6, 5.352], [10.422, 6.0, 9.639], [3.064, 6.651, 12.029], [0.083, 6.417, 8.117], [1.749, 9.867, 9.617], [8.781, 2.547, 8.077], [7.719, 0.143, 10.599], [2.253, 4.24, 12.013], [2.465, 1.381, 14.524], [5.522, 9.384, 11.026], [0.452, 0.403, 5.95], [0.418, 2.455, 11.464], [10.4, 6.648, 6.506], [6.131, 1.59, 6.631], [0.632, 4.634, 10.083], [3.698, 8.825, 13.145], [1.228, 3.154, 5.555], [0.708, 4.013, 11.599], [7.602, 1.926, 7.19], [0.953, 1.858, 6.516], [0.08, 7.184, 10.692], [5.069, 4.354, 5.999], [8.787, 5.724, 9.962], [7.784, 8.111, 10.429], [4.751, 4.479, 11.921], [2.431, 1.623, 7.126], [10.278, 2.245, 7.57], [0.991, 1.101, 12.062], [7.787, 1.687, 10.945], [3.51, 1.493, 8.318], [5.62, 2.829, 5.679], [5.017, 1.381, 7.784], [0.766, 9.6, 14.04], [6.172, 3.97, 11.255], [8.871, 6.285, 6.02], [3.375, 5.218, 11.405], [0.978, 0.19, 10.748], [7.275, 6.494, 6.361], [7.208, 4.415, 12.39], [2.566, 8.188, 12.086], [2.263, 4.556, 7.616], [8.531, 4.134, 7.946], [6.283, 2.375, 10.992], [10.399, 9.663, 6.883], [6.222, 5.468, 5.606], [3.064, 0.186, 9.127], [2.375, 1.446, 12.874], [7.186, 9.444, 6.942], [3.939, 1.384, 19.982], [4.007, 10.238, 23.635], [3.979, 6.688, 20.113], [9.044, 7.763, 19.407], [9.243, 2.591, 21.634], [7.503, 7.798, 23.59], [7.509, 10.24, 23.638], [5.754, 3.839, 23.218], [5.822, 2.671, 19.403], [7.506, 1.18, 22.113], [5.904, 10.153, 14.05], [7.604, 1.332, 19.813], [4.004, 2.545, 23.585], [8.764, 8.869, 16.442], [4.009, 6.425, 22.112], [9.256, 0.061, 21.824], [0.453, 3.968, 19.803], [4.003, 4.988, 23.643], [2.041, 3.915, 17.674], [2.249, 2.585, 21.633], [0.509, 4.985, 23.648], [9.251, 7.839, 21.632], [5.758, 0.062, 21.821], [5.208, 6.517, 18.043], [2.374, 6.567, 17.884], [8.778, 6.896, 12.938], [2.148, 2.879, 19.473], [7.587, 6.566, 20.033], [3.325, 4.797, 15.541], [5.758, 9.09, 23.21], [5.752, 2.588, 21.63], [5.783, 0.733, 15.634], [7.504, 4.99, 23.647], [9.326, 2.932, 19.495], [7.426, 10.425, 16.878], [0.499, 2.543, 23.588], [9.253, 3.84, 23.222], [5.822, 7.704, 19.522], [5.758, 5.309, 21.828], [4.131, 3.836, 19.159], [7.506, 6.428, 22.118], [4.201, 9.954, 16.357], [0.084, 4.713, 15.945], [2.26, 9.087, 23.211], [0.51, 6.422, 22.115], [6.321, 6.619, 16.365], [7.643, 7.901, 15.116], [2.265, 7.834, 21.626], [7.498, 2.547, 23.591], [4.013, 7.796, 23.583], [9.257, 5.313, 21.836], [2.353, 7.807, 19.517], [4.006, 1.176, 22.11], [0.983, 6.453, 16.439], [9.513, 9.91, 18.366], [7.38, 9.144, 19.683], [0.441, 1.353, 20.01], [0.514, 7.793, 23.582], [10.113, 2.215, 17.7], [2.258, 5.307, 21.825], [9.257, 9.092, 23.216], [4.304, 9.05, 19.225], [7.486, 3.734, 19.144], [0.507, 10.234, 23.641], [3.797, 5.057, 17.549], [3.721, 0.176, 18.252], [7.524, 7.671, 17.696], [2.254, 0.059, 21.822], [0.505, 1.175, 22.115], [2.255, 3.839, 23.218], [0.45, 7.114, 19.948], [5.759, 7.838, 21.626], [1.787, 9.552, 18.661], [1.331, 2.241, 15.259], [5.402, 1.428, 17.816], [8.919, 7.198, 11.261], [0.766, 3.203, 16.621], [8.59, 3.618, 13.788], [10.021, 7.463, 17.369], [10.156, 4.553, 12.686], [7.791, 0.011, 18.672], [4.967, 3.984, 14.621], [0.579, 0.43, 18.498], [5.603, 4.609, 16.581], [4.842, 7.462, 15.492], [2.082, 1.391, 18.012], [3.984, 1.81, 14.959], [6.606, 2.517, 14.881], [3.533, 8.645, 15.169], [5.445, 9.048, 12.739], [6.197, 7.482, 12.923], [2.13, 10.245, 14.789], [7.106, 5.566, 14.655]]}, "structure_after_r2SCAN": {"cell_angstrom": [10.5, 10.5, 29.0], "elements": "O O O O O O Si O O O O Si O Si O O O O O O Si Si O O O Si O O Si Si O O Si O O O Si Si O O O Si O Si O Si O O O O O Si Si Si O O Si Si O Si O Si O Si O O O Si O O O Si O O O Hf O O O Hf Hf Hf O O O Hf Hf O O O O O O O O O O O Hf O O Hf O Hf O Hf O O Hf Hf O O Hf O O Hf Hf Hf O O O O O Hf Hf Hf O O O O O O Hf O O O Hf Hf O O Hf Hf O O O O O Al Al Ce O O Al Ce Al O O O O O Al Al O O O", "tags": "100011010110110101000100011010111101001101001011100110001101101100100010121122221211212212122221111112212112212121122112222121111212211211122212111111111111111111111", "positions_angstrom": [[-0.09, 0.322, 12.993], [0.661, 9.747, 8.328], [6.392, 0.08, 6.063], [7.056, 6.276, 7.953], [8.442, 2.102, 12.389], [6.435, 4.617, 9.747], [3.548, 4.322, 8.575], [1.733, 7.477, 15.107], [1.014, 5.761, 5.705], [2.357, 8.579, 10.396], [9.837, 9.159, 14.845], [2.032, 4.522, 6.004], [0.98, 8.468, 12.721], [6.799, 9.359, 10.108], [0.21, 8.219, 6.21], [8.575, 2.277, 9.662], [8.786, 9.761, 7.053], [3.566, 5.372, 9.785], [6.623, 9.384, 8.478], [3.448, 2.837, 9.222], [7.683, 5.137, 8.884], [7.157, 6.792, 13.555], [4.848, 4.446, 7.606], [6.923, 8.059, 6.128], [3.56, 4.6, 5.352], [10.424, 6.017, 9.638], [2.852, 6.561, 11.974], [0.083, 6.417, 8.117], [1.748, 9.85, 9.559], [8.781, 2.547, 8.077], [7.635, 0.149, 10.66], [2.378, 4.075, 11.936], [2.191, 1.232, 14.408], [5.413, 9.358, 10.909], [0.452, 0.403, 5.95], [0.393, 2.47, 11.32], [10.4, 6.648, 6.506], [6.131, 1.59, 6.631], [0.719, 4.702, 10.079], [3.487, 8.756, 13.006], [1.228, 3.154, 5.555], [0.8, 3.99, 11.549], [7.602, 1.926, 7.19], [0.953, 1.858, 6.516], [0.025, 7.212, 10.678], [5.069, 4.354, 5.999], [8.791, 5.708, 9.959], [7.748, 8.123, 10.443], [4.823, 4.562, 11.933], [2.431, 1.623, 7.126], [10.278, 2.245, 7.57], [0.868, 1.081, 11.929], [7.756, 1.698, 10.968], [3.51, 1.493, 8.318], [5.62, 2.829, 5.679], [5.017, 1.381, 7.784], [0.488, 9.542, 13.826], [6.215, 4.015, 11.221], [8.871, 6.285, 6.02], [3.402, 5.191, 11.378], [0.922, 0.149, 10.654], [7.275, 6.494, 6.361], [7.388, 4.514, 12.166], [2.369, 8.106, 11.959], [2.263, 4.556, 7.616], [8.531, 4.134, 7.946], [6.26, 2.408, 11.05], [10.399, 9.663, 6.883], [6.222, 5.468, 5.606], [3.064, 0.186, 9.127], [2.243, 1.34, 12.771], [7.186, 9.444, 6.942], [3.483, 1.218, 19.685], [3.548, 10.04, 23.327], [3.512, 6.463, 19.768], [8.612, 7.554, 19.109], [8.785, 2.394, 21.325], [7.045, 7.6, 23.281], [7.05, 10.043, 23.33], [5.296, 3.641, 22.909], [5.41, 2.485, 19.123], [7.047, 0.983, 21.804], [5.705, 10.032, 13.866], [7.18, 1.137, 19.524], [3.546, 2.348, 23.276], [8.499, 8.688, 16.166], [3.551, 6.228, 21.803], [8.798, -0.136, 21.516], [-0.018, 3.781, 19.531], [3.545, 4.791, 23.335], [1.509, 3.948, 17.44], [1.791, 2.387, 21.324], [0.051, 4.787, 23.339], [8.793, 7.641, 21.324], [5.3, -0.135, 21.512], [4.765, 6.594, 17.686], [2.002, 6.515, 17.602], [8.62, 6.764, 12.897], [1.725, 2.761, 19.205], [7.105, 6.398, 19.734], [2.929, 4.696, 15.451], [5.3, 8.893, 22.902], [5.294, 2.391, 21.321], [5.491, 0.56, 15.464], [7.046, 4.792, 23.339], [8.888, 2.729, 19.222], [7.089, 10.233, 16.625], [0.041, 2.345, 23.28], [8.795, 3.642, 22.914], [5.374, 7.605, 19.266], [5.299, 5.112, 21.519], [3.696, 3.655, 18.896], [7.048, 6.231, 21.809], [3.9, 9.712, 16.148], [-0.43, 4.393, 15.583], [1.801, 8.89, 22.902], [0.052, 6.225, 21.807], [6.004, 6.495, 16.117], [7.3, 7.766, 14.884], [1.807, 7.637, 21.317], [7.04, 2.349, 23.282], [3.555, 7.598, 23.275], [8.799, 5.115, 21.527], [1.912, 7.703, 19.219], [3.547, 0.979, 21.802], [0.734, 6.155, 16.106], [9.127, 9.683, 18.116], [6.937, 8.972, 19.397], [0.002, 1.17, 19.712], [0.056, 7.596, 23.274], [9.704, 1.953, 17.408], [1.799, 5.109, 21.517], [8.798, 8.894, 22.907], [3.813, 8.926, 19.036], [7.063, 3.549, 18.862], [0.049, 10.036, 23.332], [3.443, 5.023, 17.422], [3.281, 0.022, 17.975], [7.287, 7.467, 17.419], [1.796, -0.139, 21.513], [0.047, 0.977, 21.806], [1.797, 3.641, 22.909], [0.017, 6.949, 19.632], [5.3, 7.64, 21.317], [1.375, 9.463, 18.313], [1.016, 2.112, 15.036], [5.017, 1.238, 17.572], [8.868, 7.174, 11.243], [0.392, 2.984, 16.412], [8.657, 3.773, 13.714], [9.758, 7.214, 16.933], [10.334, 4.586, 12.673], [7.413, -0.189, 18.397], [4.62, 3.797, 14.537], [0.149, 0.323, 18.163], [5.252, 4.523, 16.464], [4.56, 7.257, 15.125], [1.679, 1.34, 17.698], [3.662, 1.654, 14.941], [6.175, 2.401, 14.775], [3.247, 8.441, 14.946], [5.25, 8.93, 12.584], [5.992, 7.336, 12.64], [1.82, 10.116, 14.657], [6.803, 5.408, 14.441]]}, "run_times": ["melt and quench of 2 cells with the learned potential PET-MAD, 64 runs (165 atoms): 2,062 to 5,563 s each on 4 vCPUs (AMD EPYC, Intel Xeon).", "r²SCAN relaxation, 128 runs (165 atoms): 349 to 7,947 s each on 16 vCPUs (AMD EPYC, Intel Xeon).", "HSE06 single point, 4 runs (165 atoms): 695 to 924 s each on 16 vCPUs (AMD EPYC)."]}